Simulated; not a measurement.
{"formula": "Cu4P", "space_group": "I-42m", "property": "plasma frequency and Fermi velocity", "method": {"name": "r²SCAN", "program": "The DFT code and BoltzTraP2 26.3.1", "known_error": "In our tests on 28 metals, its plasma frequencies missed the measured ones by 13% in the median and were mostly too high, most of all in the magnets Fe and FeSn, at 1.7 and 2.6 times the measured."}, "notes": ["BoltzTraP2 interpolated the bands from 288 irreducible k-points. The sums over the Fermi surface are at 300 K, without spin–orbit coupling. The plasma frequency is Drude's, unscreened. All electrons are taken to have one mean free path λ, which isn't calculated. Correlations that make electrons heavier are left out."], "structure": {"cell": {"a": 4.787, "c": 5.604}, "sites": [["Cu", "8i", 0.1897, 0.1897, 0.3398], ["P", "2a", 0, 0, 0]], "relaxed_in": "r²SCAN", "starting_structure": "a calculated one from the Alexandria database"}, "values": {"plasma_frequency_eV": 4.53, "rms_fermi_velocity_1e5_m_per_s": 7.44, "resistivity_times_mean_free_path_1e-16_ohm_m2": 18.6, "lowest_plasma_frequency_eV": 3.31, "highest_plasma_frequency_eV": 6.29, "resistivity_times_mean_free_path_along_best_axis_1e-16_ohm_m2": 10.0, "resistivity_times_mean_free_path_along_worst_axis_1e-16_ohm_m2": 32.6}, "ground_state": {"method": "r²SCAN", "program": "dft", "energy_above_hull_meV_per_atom": 86, "magnetic_order": "none"}, "notes_on_the_results": {"notes": ["The plasma frequency is 3.31 eV in the ab plane and 6.29 along c, with a root mean square of 4.53. On their own k-mesh, these sums have 0.18 states per eV and atom at the Fermi level.", "The resistivity times λ is 32.6 × 10⁻¹⁶ Ω m² in the ab plane and 10.0 along c, with a harmonic mean of 18.6."]}, "run_times": {"this_property": ["r²SCAN single point with band energies, 3 runs (5 atoms, 9×9×9 k-mesh): from 16 s (bands at 126 k-points) to 23 s (bands at 320 k-points) on 4 vCPUs (AMD EPYC), summing to 61 s.", "BoltzTraP2, band interpolation and Boltzmann transport, 2 runs (5 atoms, 2 bands): 6 s (288 irreducible k-points) and 7 s (126 irreducible k-points) on 4 vCPUs (AMD EPYC).", "Together these used 4.9 vCPU-minutes."]}}